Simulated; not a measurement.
{"formula": "Ba2ZnRhO6", "space_group": "Fm-3m", "property": "band gap", "method": {"name": "HSE06, without phonons or spin–orbit coupling", "program": "dft", "known_error": "In our one test on a magnet of a 4d or 5d metal HSE06's gap was about 2 eV wider than the measured one, and in 44 magnetic insulators of 3d metals it missed by 0.7 eV on average."}, "notes": ["Whether the gap is direct is judged in the zone of the magnetic cell, which is twice as large as the crystal's primitive cell and folds its bands.", "The remaining notes are on the crystal's structure and ground state.", "r²SCAN can choose the wrong magnetic order, or give one to a crystal that really has none."], "caution": "Some of these results are doubtful; see the notes after them.", "values": {"band_gap_eV": 1.19, "gap_type": "direct", "least_direct_gap_eV": 1.19}, "structure": {"cell": {"a": 8.07}, "sites": [["Ba", "8c", 0.25, 0.25, 0.25], ["Zn", "4a", 0, 0, 0], ["Rh", "4b", 0.5, 0.5, 0.5], ["O", "24e", 0.2595, 0, 0]], "relaxed_in": "r²SCAN", "starting_structure": "a calculated one from the Alexandria database"}, "ground_state": {"method": "r²SCAN", "program": "dft", "energy_above_hull_meV_per_atom": 0, "band_gap_eV": 0.49, "magnetic_order": "antiferromagnetic"}, "notes_on_the_results": {"notes": ["HSE06 can hold up moments and open a false gap in a compound of a 4d or 5d metal that is really a metal, as many ruthenates and molybdates are.", "The remaining notes are on the crystal's structure and ground state.", "The ground state leaves out spin–orbit coupling, which is strong on Rh, and can change or remove the moments, and with them the order and any gap."]}, "run_times": {"this_property": ["HSE06 single point with band energies (20 atoms, 32 k-points, bands at 2 k-points, spin-polarised): 34 s on 16 vCPUs (AMD EPYC)."]}}